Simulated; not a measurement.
{"step": "Al(CH3)3Cl* + Ti(CH3)Cl2* → Ti(CH3)2Cl2* + Al(CH3)2Cl*", "face": "Al₃Ti(110)", "about": "Part of a network of reactions for the thermal atomic layer deposition of Al3Ti on itself. The slab was cut from the crystal at rev-vdW-DF2's lattice (a = 3.833, c = 8.610 Å), and is 8.1 Å thick, with its lowest 57% of atoms held and Al outermost. In rev-vdW-DF2 it had the lowest surface energy of 23 endings of 9 low-index faces that aren't polar, each in its smallest cell, at chemical potentials midway between those of the film's equilibria with its two neighbouring solids. In rev-vdW-DF2's tests of this slab with Cl, CO and an adatom, a finer k-mesh than the energies' moved an energy of adsorption by up to 0.03 eV (1.9%), a wider cell (where the site was the same) by 0.007 eV (0.5%), and more held layers by 0.07 eV (4.5%), where the percentages are of those energies' mean size.", "method": "Plane-wave PAW DFT in our DFT code. rev-vdW-DF2 made the structures and vibrations, from starts that learned potentials proposed, and r²SCAN+rVV10, optB88-vdW and RPBE are single points on those structures. optB88-vdW is close kin to rev-vdW-DF2, so their agreement shows little, and RPBE has no dispersion, so it binds large fragments too weakly. A star marks what is adsorbed. Each fragment is alone in its cell on a clean face, where a film that grows is crowded and rough. Energies are electronic, with no zero-point energy unless they say so. The slab is Al66Ti18, with its lowest 48 atoms held, in a cell of 1.40 nm² by 27.5 Å, with a dipole correction. Its k-mesh is 2×2 shifted for structures and 3×3 shifted for energies, which are extrapolated from a Gaussian smearing of 0.2 eV. Each energy had a search for lower electronic states. rev-vdW-DF2's also tested for a magnet, and the other methods have spin only where it found one. Wavenumbers are with the slab held still, so by the reduced mass the stretch of a bond to one of its atoms is too low, by up to about half where that atom is much the lighter. Reactants and products are each at their lowest found, and apart, from runs that aren't among those timed here. For a metal complex that any cycle doses, a whole silane, H2, O2, O3 and N2O, that is only among the forms in which it lands from the gas. Atoms count as bonded within 1.22 times the sum of their covalent radii plus 0.1 Å, and hollows of different stacking aren't told apart.", "search": "The learned potential PET-MAD began 36 scans and 80 guesses with the bonds half made, and refined the lowest, which it also tried at 24 other places. Another learned potential climbed from 32 copies of the lowest tops. DFT tried 3 of the lowest paths, and a lower one may exist. Moves between sites and conformers are taken to be faster than the step. One calculator jumped between all these structures, which is the likely cause of any warning on its trajectory's energy.", "known_errors": ["Against 15 barriers of small molecules on Ru, Rh, Ir and NiAl, derived from measurements (three are those of functionals that match molecular beams, one of them RPBE), the mean absolute error was 0.41 eV (46% of the mean size) in rev-vdW-DF2, 0.50 (55%) in r²SCAN+rVV10, 0.35 (39%) in optB88-vdW and 0.16 (18%) in RPBE. On average rev-vdW-DF2 put the 7 from the gas 0.56 eV (77%) too low, the 5 splittings on the surface 0.29 eV (31%) too low and the 3 recombinations 0.28 eV (22%) too high. In rev-vdW-DF2, 29 differences between them of over 0.2 eV (0.87 on average) were 58% off, and 86% had the right sign. So rev-vdW-DF2 missed our pass mark (0.2 eV and 25%, with differences under 50% off and 85% right in sign). RPBE met it. Trends between faces are barely tested. No measured case had a halogen, a precursor or a large ligand, or was on Mo or a silicide.", "In all 26 whole reactions that were checked against tabulated enthalpies (of metal halides, carbonyls and RuO₄), all four methods put the way from the gaseous precursor to the film too far uphill, by a mean 1.6 to 1.9 eV a molecule (47% to 57% of the mean size). Their spread doesn't show this error, and how it's shared among the steps is unknown.", "A random 162 steps were searched again on PET-MAD alone, about three times as hard and from another seed. In rev-vdW-DF2 its top was over 0.1 eV lower (about 14% of a typical barrier) in 24, and that much higher in 11. Only 10 of the lower ones were converged saddles that lead to the products, and those were at most 0.5 eV lower.", "As a test of the program alone, VASP made r²SCAN+rVV10 single points on the same structures for 1099 steps of smaller fragments without spin. Its barriers differed from our DFT code's by a mean 0.004 eV (0.6% of their mean size), and by at most 0.03."], "outcome": "The top is a saddle that was converged on DFT's forces, with a negative curvature along its mode. DFT relaxations from its two sides gave the structures before and after it. Those could stop at 0.05 eV/Å, so either may be a shelf and no true minimum. It's the highest point of a path of several stages, not all of which DFT followed.", "top_above_the_reactants_eV": {"rev-vdW-DF2": 0.14, "r²SCAN+rVV10": 0.3, "optB88-vdW": 0.1, "RPBE": 0.37, "range": "0.27 eV, 119% of their mean size (0.20 eV without RPBE)"}, "reaction_energy_eV": {"rev-vdW-DF2": -0.61, "r²SCAN+rVV10": -0.51, "optB88-vdW": -0.5, "RPBE": -0.21, "range": "0.40 eV, 87% of their mean size (0.11 eV without RPBE)", "signs": "agree"}, "rates": {"about": "By transition-state theory, at kT/h over the highest in free energy of the top and the two sides, with no tunnelling, diffusion or count of equivalent paths. Where two fragments meet, a constant is per site, and is to be multiplied by both coverages. The adsorbate's atoms vibrate harmonically on a rigid slab, with imaginary modes and those under 50 cm⁻¹ raised to that, which understates the entropy of what is loosely bound.", "°C": [200, 300, 400], "forward": {"rev-vdW-DF2_zero_point_change_to_the_top_eV": -0.01, "rev-vdW-DF2_prefactor_over_the_top_at_300_°C_per_s": "7.8e+11", "log10_rate_constant_per_s": {"rev-vdW-DF2": [10.5, 10.8, 10.9], "r²SCAN+rVV10": [8.8, 9.3, 9.7], "optB88-vdW": [10.9, 11.1, 11.2], "RPBE": [8.1, 8.7, 9.2], "range": [2.8, 2.4, 2.0], "range_without_RPBE": [2.1, 1.8, 1.5]}}, "backward": {"rev-vdW-DF2_zero_point_change_to_the_top_eV": 0.0, "rev-vdW-DF2_prefactor_over_the_top_at_300_°C_per_s": "7.2e+12", "log10_rate_constant_per_s": {"rev-vdW-DF2": [4.8, 6.2, 7.2], "r²SCAN+rVV10": [4.2, 5.7, 6.8], "optB88-vdW": [6.5, 7.6, 8.4], "RPBE": [6.7, 7.8, 8.5], "range": [2.5, 2.1, 1.7], "range_without_RPBE": [2.3, 1.9, 1.6]}}}, "in_rev-vdW-DF2": {"apart": {"Al(CH3)3Cl*": "C to 1 Al; Cl to 1 Al", "Ti(CH3)Cl2*": "Ti to 4 Al and 1 Ti; C to 1 Al; Cl to 1 Al (×2)", "Al(CH3)2Cl*": "Al to 4 Al and 1 Ti; Cl to 2 Al", "Ti(CH3)2Cl2*": "Ti to 4 Al and 1 Ti; C to 1 Al (×2); Cl to 1 Al (×2)"}, "along_the_path": {"before": {"eV_against_the_top_on_the_structures_mesh": 0.0, "parting_Al1–C10_Å": 2.04, "forming_C10–Ti15_Å": 3.09, "bonded": "Cl to 1 Al (×3); Ti to 4 Al and 1 Ti; C to 1 Al"}, "top": {"eV_against_the_top_on_the_structures_mesh": 0.0, "parting_Al1–C10_Å": 2.05, "forming_C10–Ti15_Å": 2.9, "bonded": "Cl to 1 Al (×3); Ti to 4 Al and 1 Ti; C to 1 Al"}, "after": {"eV_against_the_top_on_the_structures_mesh": -0.25, "parting_Al1–C10_Å": 2.06, "forming_C10–Ti15_Å": 2.5, "bonded": "Cl to 1 Al (×3); Ti to 4 Al and 1 Ti; C to 1 Al"}}, "at_the_top": {"bonds_to_the_slab_Å": {"Cl14–Al(s)": [2.46], "Ti15–Ti(s)": [2.73], "Ti15–Al(s)": [2.79, 2.9, 3.08, 3.08], "C16–Al(s)": [2.17], "Cl20–Al(s)": [2.36], "Cl21–Al(s)": [2.39]}, "own_bonds_Å": {"Al1–C2": 1.97, "Al1–C6": 1.97, "Al1–C10": 2.05, "Al1–Cl14": 2.48, "Ti15–C16": 2.29, "Ti15–Cl20": 2.44, "Ti15–Cl21": 2.42}, "bader_charge_e": -1.82, "bader_charges_e": {"Al1": 2.28, "C2": -0.7, "C6": -0.7, "C10": -0.68, "Cl14": -0.86, "Ti15": 1.18, "C16": -0.71, "Cl20": -0.76, "Cl21": -0.76}, "work_function_eV": {"clean": 4.3, "with_it": 4.6}, "d_band_centre_of_the_bonded_atoms_when_clean_eV": 1.23, "largest_move_of_a_slab_atom_Å": 0.17, "wavenumbers_cm-1": "17i 33 45 54 66 73 85 96 111 115 117 129 135 160 167 169 176 183 188 189 211 227 260 272 313 324 328 388 474 560 577 577 596 630 646 656 699 710 766 944 1165 1180 1215 1343 1358 1382 1384 1393 1399 1403 1409 2797 2863 2901 2923 2935 2967 2974 2987 2991 2997 3005 3014", "structure_Å": "Al1 0.00 0.00 3.69; C2 0.06 -1.10 5.32; H3 -0.60 -0.69 6.10; H4 -0.27 -2.14 5.13; H5 1.07 -1.16 5.74; C6 0.86 1.77 3.55; H7 0.98 2.07 2.49; H8 1.86 1.77 4.01; H9 0.27 2.56 4.05; C10 -1.86 -0.08 2.82; H11 -1.78 0.52 1.89; H12 -2.19 -1.11 2.64; H13 -2.51 0.41 3.56; Cl14 1.55 -1.38 2.33; Ti15 -4.11 1.21 1.52; C16 -5.80 2.58 2.23; H17 -5.87 3.66 2.49; H18 -5.23 2.17 3.10; H19 -6.81 2.14 2.30; Cl20 -2.74 3.04 2.37; Cl21 -5.40 -0.62 2.44; Al(s) 2.52 -1.08 0.10; Ti(s) -4.18 1.09 -1.21; Al(s) -5.58 -1.08 0.10; Al(s) -2.78 3.31 0.03; Al(s) -2.83 -1.09 -0.07; Al(s) -5.58 3.14 0.15"}}, "doubts": ["Some of these results are doubtful; see the notes after them."], "notes_on_the_results": {"doubts": ["Ti(CH3)Cl2* has a moment in r²SCAN+rVV10 that differs from rev-vdW-DF2's by over 2 μB, so that energy may include the slab's own magnetism."]}, "run_times": ["a search for a fragment's poses with the learned potential PET-MAD (98 atoms): 762 s on 16 vCPUs (AMD EPYC).", "a search for a step's saddles with the learned potential PET-MAD (105 atoms): 3,908 s on 16 vCPUs (Intel Xeon).", "rev-vdW-DF2 search for a saddle and its ends in our DFT code, with the learned potential PET-MAD choosing the steps, 2 runs (105 atoms): 503 to 792 s each on 16 vCPUs (AMD EPYC, Intel Xeon).", "rev-vdW-DF2 relaxation of a slab in our DFT code (84 atoms): 22 s on 16 vCPUs (AMD EPYC).", "rev-vdW-DF2 single point on a slab in our DFT code, with a search for lower electronic states, 3 runs (84 to 105 atoms): 15 to 396 s each on 16 vCPUs (AMD EPYC, Intel Xeon).", "r²SCAN+rVV10 single point on a slab in our DFT code, with a search for lower electronic states, 2 runs (84 to 105 atoms): 85 to 182 s each on 16 vCPUs (AMD EPYC, Intel Xeon).", "optB88-vdW single point on a slab in our DFT code, with a search for lower electronic states, 2 runs (84 to 105 atoms): 29 to 49 s each on 16 vCPUs (AMD EPYC).", "RPBE single point on a slab in our DFT code, with a search for lower electronic states, 2 runs (84 to 105 atoms): 21 to 111 s each on 16 vCPUs (AMD EPYC, Intel Xeon).", "searches for saddles and their ends with a learned potential, and not DFT (105 atoms): 8 s on one shared H100.", "rev-vdW-DF2 force constants of an adsorbate by finite differences in our DFT code, 4 runs (105 atoms): 440 to 1,522 s each on 16 vCPUs (AMD EPYC, Intel Xeon)."]}